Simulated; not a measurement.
{"formula": "Sr3CuAu3", "space_group": "C2/m", "property": "plasma frequency and Fermi velocity", "method": {"name": "r²SCAN", "program": "The DFT code and BoltzTraP2 26.3.1", "known_error": "In our tests on 28 metals, its plasma frequencies missed the measured ones by 13% in the median and were mostly too high, most of all in the magnets Fe and FeSn, at 1.7 and 2.6 times the measured."}, "notes": ["BoltzTraP2 interpolated the bands from 1093 irreducible k-points. The sums over the Fermi surface are at 300 K, without spin–orbit coupling. The plasma frequency is Drude's, unscreened. All electrons are taken to have one mean free path λ, which isn't calculated. Correlations that make electrons heavier are left out."], "values": {"plasma_frequency_eV": 3.23, "rms_fermi_velocity_1e5_m_per_s": 4.44, "resistivity_times_mean_free_path_1e-16_ohm_m2": 23.9, "lowest_plasma_frequency_eV": 2.89, "highest_plasma_frequency_eV": 3.68, "resistivity_times_mean_free_path_along_best_axis_1e-16_ohm_m2": 20.9, "resistivity_times_mean_free_path_along_worst_axis_1e-16_ohm_m2": 29.4}, "structure": {"cell": {"a": 11.455, "b": 4.388, "c": 16.068, "beta": 109.97}, "sites": [["Sr", "4i", 0.0309, 0, 0.2694], ["Sr", "4i", 0.1752, 0, 0.5793], ["Sr", "4i", 0.3302, 0, 0.9014], ["Cu", "4i", 0.3864, 0, 0.1241], ["Au", "4i", 0.0665, 0, 0.9404], ["Au", "4i", 0.3158, 0, 0.2621], ["Au", "4i", 0.4591, 0, 0.5774]], "relaxed_in": "r²SCAN", "starting_structure": "a calculated one from the Alexandria database"}, "ground_state": {"method": "r²SCAN", "program": "dft", "energy_above_hull_meV_per_atom": 40, "magnetic_order": "none"}, "notes_on_the_results": {"notes": ["The plasma frequency is 3.68 eV at 5° from the normal to the ab plane, 3.08 along b and 2.89 at 5° from a, with a root mean square of 3.23. On their own k-mesh, these sums have 0.55 states per eV and atom at the Fermi level.", "The resistivity times λ is 20.9 × 10⁻¹⁶ Ω m² at 3° from c, 22.9 along b and 29.4 at 3° from the normal to the bc plane, with a harmonic mean of 23.9."]}, "run_times": {"this_property": ["r²SCAN single point with band energies, 8 runs (14 atoms, 120 k-points): from 29 s (bands at 163 k-points) to 63 s (bands at 320 k-points) on 16 vCPUs, summing to 6.2 min.", "BoltzTraP2, band interpolation and Boltzmann transport, 4 runs (14 atoms, 7 bands): from 3 s (64 irreducible k-points) to 7 s (1,093 irreducible k-points) on 4 vCPUs (Intel Xeon), summing to 18 s.", "Together these used 1.7 vCPU-hours."]}}